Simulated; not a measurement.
{"material": "amorphous Ta₀.₆La₀.₄O₂.₁ on AlGaAs₂", "family": "amorphous insulators on silicon, germanium and other cubic channels", "design": {"channel": "AlGaAs2", "host": "Ta", "guest": "La", "share": 0.4, "nitrogen": 0}, "what": "one periodic stack of amorphous Ta₀.₆La₀.₄O₂.₁ and AlGaAs₂(001), with two interfaces", "formula": "Al24Ga24La16Ta24As40O96", "method": "A stack is periodic, with two abrupt interfaces on AlGaAs₂(001), and has no native oxide, interlayer, hydrogen or fixed charge. Both of the channel's faces end in Al and Ga. The insulator has just enough extra anions to take the electrons of the faces' cut bonds. The channel is an unstrained, ordered cell of eight atoms, and not a random alloy. The insulator was melted and quenched between the faces by the learned potential PET-MAD, with every mass set to 25 u, under restraints that keep the channel whole, its back bonds free of anions, the anions apart and the film unpolarised. Then r²SCAN relaxed it for up to about eight steps at one k-point, with the channel's inner planes held, and lined up the two sides by the potentials at their atoms. The insulator's edges are medians over 6 cells of the glass alone, which PET-MAD quenched and r²SCAN relaxed. They are from PBE0 with 1/ε∞ of exact exchange, in one snapshot of PET-MAD's zero-point and 300 K vibrations. The channel's edges are HSE06's at r²SCAN's lattice, with the valence edge raised as spin–orbit coupling raises r²SCAN's. The code is our DFT code, but for the channel's lattice and spin–orbit shift and the glass's ε∞, which are VASP's.", "check_against_measurements": {"summary": "This method failed its check, against internal photoemission from one group on 12 channels and photoemission from seven groups on silicon. Between channels, a change in the insulator's conduction edge over the channel's valence edge was 0.68 eV off (root mean square), where 0.5 was allowed and predicting no change gives 0.70. A change of insulator was 0.69 eV off for electrons, against 0.64, and 0.87 for holes, against 0.92. Without silica, both were about twice as far off as predicting no change. Against internal photoemission, the conduction edges of insulators other than silica lay 0.5 eV too low on silicon, on average, and 0.5 eV too high on germanium. Barriers for holes were 0.7 eV too high on average, and Al₂O₃'s and HfO₂'s on silicon 0.9 to 2.3 eV too high. Nine of the alloy channels weren't compared, SiGe among them. The channel's gap, which the barrier for electrons subtracts, is unchecked, as are the density, the permittivity and the bonds.", "properties": {}}, "caveats": ["The potential feels no long-range field, and it sets where the ions near the interface end up, and so the interface's dipole. Melting eight pairs again in r²SCAN moved their mean barriers by up to 0.7 eV, and the standard errors leave that out.", "A stack has a gap if r²SCAN gives it over 0.3 eV at its one k-point. The others are averaged in, and the mean is unsound if they are the majority.", "By our own rule, a cell is partly crystallised if its cations' strongest Bragg peak is over half a perfect crystal's. Glassy ones have 0.15 to 0.4 of it, and some lie between.", "The hybrid's gaps of these glasses can miss those of real films by about 2 eV either way. Silica's is 9.9 eV against a measured 8.9 (Afanas'ev and Stesmans, 2000)."], "this_stack": {"electron_barrier_ev": 1.042, "hole_barrier_ev": 3.087, "r2scan_gap_at_one_k_point_ev": 1.965}, "mean_of_all_stacks": {"electron_barrier_ev": 1.019, "hole_barrier_ev": 3.111, "percent_with_a_gap": 100.0}, "partly_crystallised": false, "strongest_bragg_peak_of_the_cations": 0.182, "mean_atom_of_the_channel_faces": {"bonds_to_insulator_anions": 2.062, "bonds_to_insulator_cations": 0.062, "bonds_along_the_face": 0.0, "share_with_under_four_bonds": 0.0}, "largest_force_left_ev_angstrom": 0.403, "quench_ps": 13.8, "structure_from_learned_potential": {"lattice_angstrom": [[11.347, 0.0, 0.0], [0.0, 11.347, 0.0], [0.0, 0.0, 32.399]], "sites_fractional": [["Al", 0.0307, 0.0325, 0.4402], ["Ga", 0.216, 0.2586, 0.4408], ["Al", 0.9744, 0.4935, 0.4489], ["Ga", 0.2615, 0.7516, 0.4233], ["Al", 0.4606, 0.9614, 0.4399], ["Ga", 0.804, 0.271, 0.4329], ["Al", 0.5281, 0.5228, 0.438], ["Ga", 0.7294, 0.7255, 0.4421], ["As", 0.1185, 0.3968, 0.3961], ["As", 0.3718, 0.1319, 0.4007], ["As", 0.1187, 0.8803, 0.3934], ["As", 0.3892, 0.617, 0.3893], ["As", 0.6365, 0.3737, 0.3958], ["As", 0.8903, 0.1207, 0.3905], ["As", 0.6228, 0.875, 0.3985], ["As", 0.8722, 0.6232, 0.3969], ["Al", 0.0076, 0.2584, 0.3503], ["Ga", 0.2515, 0.0049, 0.3508], ["Al", 0.9943, 0.7475, 0.3511], ["Ga", 0.2506, 0.498, 0.3495], ["Al", 0.5013, 0.2494, 0.3523], ["Ga", 0.7491, 0.9994, 0.3517], ["Al", 0.5066, 0.7548, 0.3495], ["Ga", 0.7542, 0.5037, 0.3499], ["As", 0.1246, 0.125, 0.3065], ["As", 0.3754, 0.375, 0.3065], ["As", 0.1246, 0.625, 0.3065], ["As", 0.3754, 0.875, 0.3065], ["As", 0.6246, 0.125, 0.3065], ["As", 0.8754, 0.375, 0.3065], ["As", 0.6246, 0.625, 0.3065], ["As", 0.8754, 0.875, 0.3065], ["Al", 0.0, 0.0, 0.2627], ["Ga", 0.25, 0.25, 0.2627], ["Al", 0.0, 0.5, 0.2627], ["Ga", 0.25, 0.75, 0.2627], ["Al", 0.5, 0.0, 0.2627], ["Ga", 0.75, 0.25, 0.2627], ["Al", 0.5, 0.5, 0.2627], ["Ga", 0.75, 0.75, 0.2627], ["As", 0.1246, 0.375, 0.2189], ["As", 0.3754, 0.125, 0.2189], ["As", 0.1246, 0.875, 0.2189], ["As", 0.3754, 0.625, 0.2189], ["As", 0.6246, 0.375, 0.2189], ["As", 0.8754, 0.125, 0.2189], ["As", 0.6246, 0.875, 0.2189], ["As", 0.8754, 0.625, 0.2189], ["Al", 0.0, 0.25, 0.1751], ["Ga", 0.25, 0.0, 0.1751], ["Al", 0.0, 0.75, 0.1751], ["Ga", 0.25, 0.5, 0.1751], ["Al", 0.5, 0.25, 0.1751], ["Ga", 0.75, 0.0, 0.1751], ["Al", 0.5, 0.75, 0.1751], ["Ga", 0.75, 0.5, 0.1751], ["As", 0.1246, 0.125, 0.1313], ["As", 0.3754, 0.375, 0.1313], ["As", 0.1246, 0.625, 0.1313], ["As", 0.3754, 0.875, 0.1313], ["As", 0.6246, 0.125, 0.1313], ["As", 0.8754, 0.375, 0.1313], ["As", 0.6246, 0.625, 0.1313], ["As", 0.8754, 0.875, 0.1313], ["Al", 0.0034, 0.9949, 0.0867], ["Ga", 0.252, 0.2438, 0.0878], ["Al", 0.001, 0.5015, 0.0869], ["Ga", 0.2517, 0.747, 0.0863], ["Al", 0.5056, 0.9925, 0.0866], ["Ga", 0.7459, 0.2482, 0.0873], ["Al", 0.4978, 0.5049, 0.0876], ["Ga", 0.7578, 0.7455, 0.0859], ["As", 0.1138, 0.3628, 0.0425], ["As", 0.3789, 0.1171, 0.0449], ["As", 0.1084, 0.8506, 0.0462], ["As", 0.3905, 0.6324, 0.0368], ["As", 0.613, 0.3704, 0.0477], ["As", 0.8632, 0.1113, 0.0424], ["As", 0.6291, 0.8609, 0.0388], ["As", 0.8853, 0.6258, 0.041], ["Al", 0.9435, 0.2617, 0.0003], ["Ga", 0.2481, 0.9738, 0.0138], ["Al", 0.9716, 0.7454, 0.9799], ["Ga", 0.2825, 0.4617, 0.0134], ["Al", 0.4892, 0.2508, 0.999], ["Ga", 0.7727, 0.9609, 0.9939], ["Al", 0.5789, 0.7103, 0.9861], ["Ga", 0.7468, 0.4909, 0.0082], ["O", 0.2518, 0.215, 0.723], ["La", 0.5987, 0.2746, 0.6007], ["O", 0.0038, 0.8152, 0.5722], ["Ta", 0.5355, 0.2856, 0.833], ["O", 0.8986, 0.4832, 0.8714], ["O", 0.9934, 0.1601, 0.6549], ["O", 0.2116, 0.6922, 0.4747], ["La", 0.1792, 0.9692, 0.5878], ["Ta", 0.353, 0.5134, 0.7834], ["La", 0.6227, 0.361, 0.7213], ["O", 0.1936, 0.3246, 0.6499], ["O", 0.3321, 0.8793, 0.9748], ["O", 0.8168, 0.8871, 0.6304], ["Ta", 0.333, 0.2242, 0.6619], ["O", 0.8973, 0.7264, 0.6851], ["Ta", 0.331, 0.3204, 0.9232], ["La", 0.7183, 0.9507, 0.6932], ["Ta", 0.9522, 0.7808, 0.7361], ["O", 0.0065, 0.2283, 0.951], ["O", 0.5042, 0.0293, 0.4867], ["O", 0.7237, 0.4493, 0.5647], ["Ta", 0.7546, 0.9982, 0.5928], ["O", 0.1939, 0.1596, 0.8079], ["O", 0.0644, 0.8959, 0.6455], ["La", 0.6343, 0.7, 0.7868], ["Ta", 0.9706, 0.7639, 0.6263], ["O", 0.6262, 0.2004, 0.9775], ["O", 0.7198, 0.4009, 0.6464], ["O", 0.4735, 0.5869, 0.8147], ["O", 0.692, 0.0891, 0.6364], ["Ta", 0.7702, 0.4365, 0.8308], ["O", 0.4553, 0.4273, 0.4711], ["O", 0.0798, 0.6634, 0.738], ["O", 0.8446, 0.7422, 0.776], ["La", 0.5104, 0.6083, 0.8883], ["O", 0.3331, 0.7175, 0.9035], ["O", 0.4234, 0.4408, 0.9067], ["O", 0.7172, 0.1316, 0.7423], ["O", 0.6491, 0.9133, 0.7663], ["O", 0.617, 0.4205, 0.8564], ["O", 0.4855, 0.8069, 0.5215], ["O", 0.5235, 0.6068, 0.59], ["Ta", 0.4588, 0.6686, 0.7], ["La", 0.3253, 0.0553, 0.8484], ["O", 0.8642, 0.3872, 0.9835], ["O", 0.8804, 0.06, 0.5667], ["Ta", 0.8629, 0.6621, 0.8851], ["La", 0.9523, 0.1883, 0.5162], ["O", 0.917, 0.356, 0.4606], ["Ta", 0.3654, 0.6097, 0.5932], ["O", 0.2268, 0.8729, 0.7196], ["O", 0.8869, 0.8681, 0.9744], ["O", 0.1105, 0.7444, 0.9534], ["O", 0.5062, 0.9976, 0.8957], ["O", 0.7259, 0.6093, 0.8547], ["La", 0.9983, 0.7821, 0.5011], ["O", 0.5545, 0.7921, 0.6871], ["O", 0.0844, 0.4119, 0.7447], ["O", 0.7499, 0.2069, 0.4828], ["O", 0.2002, 0.9526, 0.8976], ["O", 0.0897, 0.6567, 0.6341], ["Ta", 0.2422, 0.8215, 0.9318], ["Ta", 0.5237, 0.9627, 0.5421], ["La", 0.6757, 0.6582, 0.5403], ["O", 0.9808, 0.0425, 0.8908], ["O", 0.8494, 0.0822, 0.8005], ["O", 0.9907, 0.5876, 0.4887], ["O", 0.962, 0.9881, 0.4845], ["O", 0.2003, 0.4156, 0.9359], ["O", 0.6211, 0.6159, 0.4648], ["O", 0.7112, 0.9772, 0.8473], ["O", 0.3398, 0.5075, 0.7265], ["O", 0.3, 0.4614, 0.5784], ["O", 0.2475, 0.3337, 0.4935], ["O", 0.914, 0.3174, 0.5819], ["La", 0.1382, 0.5176, 0.6819], ["O", 0.3642, 0.85, 0.4554], ["O", 0.8504, 0.6257, 0.6034], ["Ta", 0.3156, 0.7695, 0.5114], ["O", 0.2337, 0.6322, 0.7981], ["O", 0.4789, 0.2468, 0.6907], ["O", 0.2114, 0.1967, 0.9008], ["O", 0.6508, 0.5809, 0.9732], ["O", 0.5744, 0.57, 0.7212], ["La", 0.9341, 0.9263, 0.8385], ["O", 0.1086, 0.1765, 0.5766], ["Ta", 0.2289, 0.7981, 0.7696], ["O", 0.3744, 0.354, 0.9837], ["Ta", 0.6774, 0.0507, 0.7947], ["O", 0.4776, 0.3209, 0.5394], ["O", 0.6266, 0.0983, 0.5562], ["O", 0.9151, 0.9398, 0.7218], ["Ta", 0.0452, 0.2705, 0.6197], ["O", 0.3935, 0.7232, 0.7492], ["O", 0.5679, 0.7888, 0.8516], ["La", 0.0056, 0.4395, 0.9342], ["O", 0.7052, 0.2824, 0.8035], ["O", 0.9855, 0.7055, 0.8523], ["O", 0.4006, 0.2569, 0.864], ["O", 0.3734, 0.596, 0.5235], ["O", 0.2954, 0.7505, 0.5746], ["O", 0.9843, 0.4284, 0.6419], ["Ta", 0.3584, 0.4228, 0.5212], ["O", 0.2368, 0.401, 0.8025], ["Ta", 0.167, 0.2705, 0.7668], ["Ta", 0.8641, 0.2339, 0.7675], ["O", 0.5776, 0.7756, 0.9359], ["O", 0.0678, 0.8523, 0.7823], ["O", 0.6368, 0.2121, 0.883], ["O", 0.9158, 0.6331, 0.9399], ["O", 0.4718, 0.3682, 0.7869], ["O", 0.7523, 0.5152, 0.783], ["O", 0.8221, 0.3309, 0.7256], ["O", 0.0198, 0.1864, 0.7517], ["O", 0.4296, 0.1837, 0.9437], ["O", 0.1432, 0.0359, 0.9742], ["Ta", 0.8323, 0.4586, 0.609], ["O", 0.6546, 0.8752, 0.5685], ["O", 0.7869, 0.7643, 0.4935], ["O", 0.4072, 0.257, 0.6134], ["O", 0.3039, 0.8944, 0.8057], ["O", 0.2674, 0.0768, 0.6517], ["O", 0.2053, 0.8868, 0.5209], ["Ta", 0.5869, 0.128, 0.9274], ["O", 0.9151, 0.349, 0.8086], ["O", 0.6952, 0.9994, 0.9406], ["O", 0.3557, 0.6228, 0.653], ["O", 0.7985, 0.8136, 0.8903], ["O", 0.3953, 0.9925, 0.5723], ["La", 0.1042, 0.0302, 0.7], ["Ta", 0.0957, 0.1016, 0.9256], ["La", 0.0471, 0.5403, 0.7971], ["O", 0.1096, 0.1515, 0.4599], ["Ta", 0.632, 0.8816, 0.8927], ["La", 0.5616, 0.2317, 0.4815], ["O", 0.5292, 0.1228, 0.8101]]}, "structure_after_r2scan": {"lattice_angstrom": [[11.347, 0.0, 0.0], [0.0, 11.347, 0.0], [0.0, 0.0, 32.399]], "sites_fractional": [["Al", 0.0318, 0.0366, 0.4399], ["Ga", 0.2214, 0.2611, 0.442], ["Al", 0.9759, 0.4977, 0.4473], ["Ga", 0.2612, 0.7551, 0.4229], ["Al", 0.4602, 0.9682, 0.4392], ["Ga", 0.8025, 0.275, 0.4319], ["Al", 0.528, 0.5254, 0.4367], ["Ga", 0.7298, 0.7317, 0.4399], ["As", 0.1216, 0.3972, 0.3966], ["As", 0.3706, 0.1353, 0.4003], ["As", 0.1178, 0.8823, 0.3933], ["As", 0.3876, 0.62, 0.3891], ["As", 0.6361, 0.3759, 0.3953], ["As", 0.89, 0.1238, 0.3905], ["As", 0.6224, 0.8805, 0.3979], ["As", 0.8715, 0.6255, 0.396], ["Al", 0.0091, 0.2596, 0.3504], ["Ga", 0.2521, 0.006, 0.3506], ["Al", 0.9952, 0.7484, 0.3507], ["Ga", 0.251, 0.4991, 0.3493], ["Al", 0.5017, 0.2504, 0.3523], ["Ga", 0.7505, 0.0013, 0.3513], ["Al", 0.5076, 0.7566, 0.3495], ["Ga", 0.7545, 0.5043, 0.3494], ["As", 0.1246, 0.125, 0.3065], ["As", 0.3754, 0.375, 0.3065], ["As", 0.1246, 0.625, 0.3065], ["As", 0.3754, 0.875, 0.3065], ["As", 0.6246, 0.125, 0.3065], ["As", 0.8754, 0.375, 0.3065], ["As", 0.6246, 0.625, 0.3065], ["As", 0.8754, 0.875, 0.3065], ["Al", 0.0, 0.0, 0.2627], ["Ga", 0.25, 0.25, 0.2627], ["Al", 0.0, 0.5, 0.2627], ["Ga", 0.25, 0.75, 0.2627], ["Al", 0.5, 0.0, 0.2627], ["Ga", 0.75, 0.25, 0.2627], ["Al", 0.5, 0.5, 0.2627], ["Ga", 0.75, 0.75, 0.2627], ["As", 0.1246, 0.375, 0.2189], ["As", 0.3754, 0.125, 0.2189], ["As", 0.1246, 0.875, 0.2189], ["As", 0.3754, 0.625, 0.2189], ["As", 0.6246, 0.375, 0.2189], ["As", 0.8754, 0.125, 0.2189], ["As", 0.6246, 0.875, 0.2189], ["As", 0.8754, 0.625, 0.2189], ["Al", 0.0, 0.25, 0.1751], ["Ga", 0.25, 0.0, 0.1751], ["Al", 0.0, 0.75, 0.1751], ["Ga", 0.25, 0.5, 0.1751], ["Al", 0.5, 0.25, 0.1751], ["Ga", 0.75, 0.0, 0.1751], ["Al", 0.5, 0.75, 0.1751], ["Ga", 0.75, 0.5, 0.1751], ["As", 0.1246, 0.125, 0.1313], ["As", 0.3754, 0.375, 0.1313], ["As", 0.1246, 0.625, 0.1313], ["As", 0.3754, 0.875, 0.1313], ["As", 0.6246, 0.125, 0.1313], ["As", 0.8754, 0.375, 0.1313], ["As", 0.6246, 0.625, 0.1313], ["As", 0.8754, 0.875, 0.1313], ["Al", 0.0021, 0.9957, 0.0866], ["Ga", 0.2509, 0.2455, 0.0885], ["Al", 0.0024, 0.5009, 0.087], ["Ga", 0.2522, 0.7455, 0.0855], ["Al", 0.5051, 0.9932, 0.0864], ["Ga", 0.7495, 0.2456, 0.0889], ["Al", 0.4941, 0.508, 0.0873], ["Ga", 0.756, 0.7477, 0.0863], ["As", 0.1165, 0.3617, 0.0437], ["As", 0.3803, 0.1228, 0.0451], ["As", 0.1095, 0.8531, 0.0452], ["As", 0.3857, 0.6264, 0.0333], ["As", 0.6242, 0.3787, 0.0508], ["As", 0.8604, 0.1108, 0.0426], ["As", 0.6253, 0.8608, 0.039], ["As", 0.8888, 0.6317, 0.0421], ["Al", 0.9466, 0.2657, 0.0041], ["Ga", 0.2503, 0.9793, 0.0136], ["Al", 0.9753, 0.7534, 0.9813], ["Ga", 0.2725, 0.4598, 0.0035], ["Al", 0.4984, 0.267, 0.0061], ["Ga", 0.7674, 0.9628, 0.9941], ["Al", 0.5718, 0.7079, 0.9873], ["Ga", 0.7521, 0.4985, 0.0083], ["O", 0.2568, 0.2336, 0.7222], ["La", 0.5837, 0.2769, 0.6072], ["O", 0.0077, 0.8183, 0.5722], ["Ta", 0.5364, 0.2899, 0.8307], ["O", 0.8919, 0.4811, 0.8748], ["O", 0.9794, 0.1787, 0.6546], ["O", 0.2117, 0.6971, 0.4746], ["La", 0.1762, 0.9785, 0.5858], ["Ta", 0.3572, 0.5137, 0.7833], ["La", 0.6266, 0.3949, 0.7182], ["O", 0.1895, 0.3314, 0.6465], ["O", 0.3349, 0.8863, 0.9744], ["O", 0.8149, 0.8985, 0.6262], ["Ta", 0.3266, 0.2345, 0.6574], ["O", 0.8889, 0.7696, 0.688], ["Ta", 0.3258, 0.3242, 0.9219], ["La", 0.7333, 0.9509, 0.6922], ["Ta", 0.9699, 0.8038, 0.7372], ["O", 0.0012, 0.2272, 0.9541], ["O", 0.5009, 0.0376, 0.4862], ["O", 0.7295, 0.482, 0.5626], ["Ta", 0.7479, 0.013, 0.591], ["O", 0.196, 0.1667, 0.8065], ["O", 0.0568, 0.9212, 0.6427], ["La", 0.6484, 0.7096, 0.789], ["Ta", 0.9665, 0.7808, 0.6267], ["O", 0.6073, 0.2086, 0.9748], ["O", 0.7122, 0.4209, 0.6461], ["O", 0.4737, 0.5983, 0.812], ["O", 0.6884, 0.0979, 0.6368], ["Ta", 0.7677, 0.4437, 0.8315], ["O", 0.4596, 0.4334, 0.472], ["O", 0.0598, 0.6552, 0.7364], ["O", 0.8575, 0.7673, 0.7778], ["La", 0.5042, 0.6118, 0.8881], ["O", 0.3299, 0.7296, 0.9022], ["O", 0.3861, 0.4556, 0.8986], ["O", 0.7225, 0.1329, 0.7431], ["O", 0.6495, 0.9148, 0.7635], ["O", 0.6104, 0.4252, 0.8563], ["O", 0.4833, 0.8151, 0.5199], ["O", 0.5245, 0.6302, 0.591], ["Ta", 0.4616, 0.6954, 0.6965], ["La", 0.3296, 0.0675, 0.848], ["O", 0.8671, 0.3901, 0.9854], ["O", 0.8729, 0.0762, 0.5652], ["Ta", 0.8618, 0.6595, 0.8895], ["La", 0.9537, 0.1964, 0.5142], ["O", 0.9143, 0.3621, 0.4595], ["Ta", 0.3667, 0.6229, 0.5926], ["O", 0.1536, 0.8667, 0.724], ["O", 0.8817, 0.8695, 0.9753], ["O", 0.1093, 0.7633, 0.9519], ["O", 0.5052, 0.9941, 0.8931], ["O", 0.7254, 0.611, 0.8564], ["La", 0.9977, 0.7863, 0.5002], ["O", 0.557, 0.8144, 0.6801], ["O", 0.0864, 0.421, 0.7443], ["O", 0.7523, 0.2096, 0.4822], ["O", 0.2053, 0.9718, 0.8972], ["O", 0.0856, 0.6788, 0.641], ["Ta", 0.2433, 0.8358, 0.9309], ["Ta", 0.5181, 0.9706, 0.5414], ["La", 0.6628, 0.6699, 0.5357], ["O", 0.9776, 0.0442, 0.8934], ["O", 0.8466, 0.0923, 0.8039], ["O", 0.9957, 0.5919, 0.487], ["O", 0.9638, 0.9936, 0.4846], ["O", 0.2037, 0.4253, 0.9488], ["O", 0.6196, 0.6234, 0.4619], ["O", 0.7102, 0.9672, 0.8456], ["O", 0.3488, 0.5264, 0.7272], ["O", 0.3083, 0.47, 0.58], ["O", 0.2579, 0.3335, 0.4947], ["O", 0.9029, 0.3312, 0.5817], ["La", 0.1394, 0.5278, 0.6825], ["O", 0.3637, 0.8558, 0.454], ["O", 0.854, 0.6425, 0.6096], ["Ta", 0.313, 0.779, 0.5105], ["O", 0.2396, 0.6441, 0.795], ["O", 0.4811, 0.2893, 0.6771], ["O", 0.1899, 0.2291, 0.9008], ["O", 0.651, 0.5825, 0.9736], ["O", 0.577, 0.6027, 0.7232], ["La", 0.9292, 0.923, 0.8407], ["O", 0.0999, 0.1878, 0.5759], ["Ta", 0.2296, 0.8066, 0.7726], ["O", 0.3901, 0.3522, 0.9799], ["Ta", 0.6791, 0.0492, 0.7939], ["O", 0.4896, 0.3422, 0.5429], ["O", 0.6158, 0.1111, 0.5568], ["O", 0.9254, 0.966, 0.7282], ["Ta", 0.0341, 0.2839, 0.618], ["O", 0.3745, 0.7667, 0.7374], ["O", 0.5673, 0.7858, 0.8532], ["La", 0.0049, 0.4334, 0.9349], ["O", 0.7048, 0.2943, 0.8032], ["O", 0.9829, 0.7006, 0.8565], ["O", 0.3962, 0.2689, 0.8589], ["O", 0.3772, 0.6046, 0.5238], ["O", 0.2885, 0.7585, 0.5729], ["O", 0.9849, 0.4448, 0.6395], ["Ta", 0.3637, 0.4312, 0.5222], ["O", 0.2351, 0.4099, 0.8031], ["Ta", 0.1679, 0.2805, 0.7665], ["Ta", 0.8608, 0.2398, 0.768], ["O", 0.5732, 0.7742, 0.9366], ["O", 0.0755, 0.8349, 0.7957], ["O", 0.6295, 0.2131, 0.8815], ["O", 0.9223, 0.6306, 0.9434], ["O", 0.4748, 0.3745, 0.7836], ["O", 0.7559, 0.5265, 0.7835], ["O", 0.8159, 0.3372, 0.726], ["O", 0.0188, 0.1989, 0.752], ["O", 0.4109, 0.1749, 0.9306], ["O", 0.146, 0.0405, 0.9732], ["Ta", 0.8275, 0.4768, 0.6087], ["O", 0.6541, 0.888, 0.565], ["O", 0.7884, 0.7699, 0.4912], ["O", 0.389, 0.2313, 0.606], ["O", 0.3126, 0.9136, 0.8017], ["O", 0.2675, 0.0817, 0.6552], ["O", 0.2026, 0.8974, 0.5188], ["Ta", 0.5752, 0.1296, 0.9255], ["O", 0.9125, 0.3591, 0.808], ["O", 0.6867, 0.0021, 0.9408], ["O", 0.3568, 0.6375, 0.6525], ["O", 0.7975, 0.8125, 0.8936], ["O", 0.3901, 0.9913, 0.5727], ["La", 0.0963, 0.0538, 0.6976], ["Ta", 0.0933, 0.1088, 0.9257], ["La", 0.0431, 0.5543, 0.796], ["O", 0.1114, 0.1556, 0.4596], ["Ta", 0.6316, 0.8802, 0.8942], ["La", 0.5663, 0.2387, 0.4858], ["O", 0.533, 0.1256, 0.8088]]}, "definitions": "The barrier for holes is the channel's valence edge less the insulator's, and that for electrons is the insulator's conduction edge less the channel's. By our own rule, the glass's valence edge passes over one filled level for every 20 anions, which in oxides usually puts it 0.2 to 0.7 eV under the highest, and with nitrogen can put it further. Its conduction edge passes over up to as many empty levels that are spread over fewer than ten atoms.", "run_times": ["r²SCAN and HSE06 on the channel's crystal in our DFT code (8 atoms): 41 s on 16 vCPUs (AMD EPYC).", "melt, quench and vibrations of the glass with PET-MAD, 6 runs (93 atoms): 1,301 to 1,402 s each on 4 vCPUs (AMD EPYC).", "r²SCAN relaxation of the glass in our DFT code, 6 runs (93 atoms): 274 to 782 s each on 16 vCPUs (AMD EPYC, Intel Xeon).", "levels of the glass in our DFT code, once with HSE06 and twice with dielectric-dependent PBE0, 6 runs (93 atoms): 253 to 1,895 s each on 16 vCPUs (AMD EPYC, Intel Xeon).", "melt and quench of the insulator on the channel with PET-MAD, 10 runs (224 atoms): 870 to 2,498 s each on 16 vCPUs (AMD EPYC, Intel Xeon).", "r²SCAN relaxation of the stack in our DFT code, 10 runs (224 atoms): 222 to 834 s each on 16 vCPUs (AMD EPYC, Intel Xeon)."]}